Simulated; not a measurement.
{"formula": "KZnInCl4", "space_group": "P2_1/m", "property": "refractive index and optical absorption", "method": {"name": "r²SCAN+rVV10 by independent particles, moved to HSE06's gap, without excitons, local fields, phonons or spin–orbit coupling", "program": "dft", "known_error": "In our tests on 54 crystals with direct gaps over 1.2 eV, it missed the refractive index measured below the gap by 3% on average, while Abbe numbers were about a quarter too high, and absorption near the edge was often only half the measured."}, "notes": ["The onsets rest on HSE06's gap, which is too narrow in such halides, and leave out excitons, which lower a real edge and so take back part of that error. In our tests on five, that gap lay from 1.5 eV under the measured edge of absorption to 0.3 above it.", "Coordinates of k are in the reciprocal axes of the conventional cell.", "The remaining notes are on the crystal's structure and ground state.", "The gap of a halide in r²SCAN+rVV10 is typically 25 to 35% too narrow, by our tests."], "values": {"refractive_index_at_long_wavelengths": 1.84, "electronic_permittivity": 3.4, "refractive_index_at_589_nm": 1.9, "refractive_index_at_589_nm_by_polarisation": {"along b": 1.87, "nearly perpendicular to the bc plane": 1.88, "at 4° from c": 1.93}, "birefringence_at_long_wavelengths": 0.051, "birefringence_at_589_nm": 0.058, "abbe_number": 23, "onset_of_direct_absorption_at_1_per_μm_eV": 4.72, "onset_above_band_gap_eV": 0.3, "onset_of_direct_absorption_at_10_per_μm_eV": 4.79, "direct_absorption_at_589_nm_per_μm": 0, "efficiency_of_an_ideal_solar_cell_0.5_μm_thick_by_direct_absorption_percent": 0.0}, "structure": {"cell": {"a": 6.607, "b": 6.912, "c": 8.938, "beta": 109.85}, "sites": [["K", "2e", 0.198, 0.25, 0.0321], ["Zn", "2e", 0.7996, 0.25, 0.2195], ["In", "2e", 0.2981, 0.25, 0.5766], ["Cl", "2e", 0.5709, 0.25, 0.3549], ["Cl", "2e", 0.6349, 0.25, 0.9522], ["Cl", "4f", -0.028, 0.495, 0.718]], "relaxed_in": "r²SCAN+rVV10", "starting_structure": "a calculated one from the Alexandria database"}, "ground_state": {"method": "r²SCAN+rVV10", "program": "dft", "energy_above_hull_meV_per_atom": 10, "magnetic_order": "none"}, "notes_on_the_results": {"notes": ["Every transition is moved up by 0.60 eV, which makes the least direct gap 4.72 eV, as in HSE06. The band gap in HSE06 is 4.42 eV, and without phonons nothing is absorbed between the two.", "The transition across r²SCAN+rVV10's least direct gap, at a point near k = (0, 0.37, 0.5), is allowed: its Kane energy 2|p|²/m is 1.56 eV, as a mean over polarisations.", "Some polarisation reaches 1 per μm at 4.72 eV, and at 4.85 eV all of them do, a spread of 0.13 eV. The first polarisation lies at 9° from c and the last nearly perpendicular to the bc plane, 89° apart.", "Up to 12 eV, the mean ε₂, smoothed by 0.1 eV, has peaks of 3.4 at 5.1 eV, 4.4 at 5.6 eV, 2.9 at 7.4 eV and 4.1 at 10.1 eV."]}, "run_times": {"this_property": ["HSE06 single point with band energies (14 atoms, 18 k-points, bands at 8 k-points): 38 s on 16 vCPUs (Intel Xeon).", "r²SCAN+rVV10 single point with independent-particle optics (14 atoms, 48 k-points, 24-point k-mesh for the optics, 131 bands, k·p interpolation between the k-points): 85 s on 4 vCPUs (Intel Xeon).", "r²SCAN+rVV10 single point with independent-particle optics (14 atoms, 48 k-points, 1 k-point for the optics, 34 empty bands): 42 s on 4 vCPUs (Intel Xeon).", "Together these used 19 vCPU-minutes."]}}